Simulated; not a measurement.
{"property": "hyperfine couplings of a paramagnetic defect, as ESR and ENDOR would see them", "host": "β-Si₃N₄", "formula": "Si3N4", "defect": "Mg on a site of Si next to a vacancy of N", "symbol": "Mg_Si–v_N", "charge": 0, "spin_S": "1/2", "lies_on": "site 1 of N's 2 kinds (3 Si at a mean 1.73 Å in the crystal)", "method": "Every coupling is calculated by DFT, and not measured, in the plane-wave PAW program VASP 6.6.1 (a patched build), with the tensors as in Szász, Hornos, Marsman and Gali (Phys. Rev. B 88, 075202). Each is under its method's name: the screened hybrid HSE06; DD-PBE0, an unscreened hybrid with a share of 1/ε∞ = 0.248 of exact exchange (with ε∞ from r²SCAN in our DFT code); the meta-GGA r²SCAN; or the GGA PBEsol. With less exact exchange a trapped carrier tends to spread further. The cell has 168 sites, on r²SCAN's lattice from our DFT code, with the Γ point alone, a cutoff of 405 eV and the PAW files Mg_pv, N and Si_GW. The starting structure and the spin came from an earlier search over sites, shapes and spins, in r²SCAN and HSE06 in our DFT code. HSE06 relaxed it at that spin, aiming at forces under 0.05 eV/Å. Each method was then made self-consistent at that one structure and spin, from HSE06's orbitals. The contact term includes VASP's perturbative term for the core's polarisation at N, which VASP finds with a GGA's potential in every method. It leaves out the frozen core's polarisation at Mg and Si. The calculation is scalar-relativistic, with no spin–orbit coupling, and so has no g shift and no orbital term. It has no vibrations either. Nuclear spins, moments and abundances are from EasySpin's table, after Stone (IAEA INDC(NDS)-0658 and 0650).", "lab_check": "For nuclei other than transition-metal guests' own, the method passed its check against 73 measured couplings of 45 centres: HSE06's median error in a coupling's size was 7%, with 65 within 30%. DD-PBE0's was 7%, r²SCAN's 10% and PBEsol's 19%. HSE06's median error in 16 measured quadrupole couplings' sizes was 8%, and 58 of 71 centres had the point group of their source's model. Signs weren't checked, and many of the measured values were read from abstracts or from others' tables. Another 8 measured centres have no finished calculation.", "known_error": "In tests in HSE06 on a few centres, the largest coupling of the atom with the most spin changed by up to 7% in a cell twice as large (5 centres, in SiC, AlN, Si₃N₄ and HfO₂), by up to 3% with a higher cutoff and finer grids (9 centres), and by under 1% when relaxed further (10). In the first two of those tests, weaker couplings changed by up to 11% and 6%. All of those were at the Γ point. For five more centres in smaller cells of InGaZnO₄, In₂O₃ and ZnO, three of them at a mean-value point, the higher cutoff and finer grids changed none by over 4%. In narrower gaps the spin reaches further, and the errors are larger: for Se⁺ in Si, in PBEsol, 512 sites on a mesh changed the nearest Si's coupling by about 20%, and a weaker one by over a factor of two. Each PAW file was tested on a few small radicals or free ions, against all-electron X2C in PySCF in the same functional, with the coupling's operator by our own code. Each isotope below has VASP's error in a for the worst test with s-like spin, and for the worst with pure p or d spin, whose a comes from polarisation alone, where there was such a test. Those errors are percentages of the all-electron HSE06 value, and a positive one lies on the side away from zero. With p or d spin, much of r²SCAN's and PBEsol's difference from HSE06 in a is this error in the core's treatment, so b and the atoms' spins compare the functionals more fairly. The field gradients weren't tested in that way. Quadrupole couplings of B, Zn, Ga, Ge and In may be somewhat off. Searching 61 defects again, with three times the random moves, found a lower state at 7 of their 183 stable charges (4%).", "definitions": "Couplings are for H = S·A·I, with the state's whole spin S, and include the sign of the isotope's magnetic moment. The isotropic part a is the contact term. The axial part b is half of the dipolar principal value of largest size, so an axial tensor has a + 2b along its axis and a − b across it. At g = 2, 28.0 MHz splits a line by 1 mT. Vzz is the electric field gradient's principal value of largest size, and η is |Vxx − Vyy|/|Vzz|. In the methods other than HSE06, b and Vzz are from the principal values whose axes lie nearest to HSE06's. An atom's spin is the net spin, in electrons, of all the space that is nearer to it than to any other atom, so a vacancy's is shared among its neighbours. The parts by angular momentum are those within its PAW sphere, which misses much of a diffuse orbital and can take in some of a neighbour's. Places are in Å from the defect's middle. They and the axes are in the Cartesian frame of the primitive cell below. A small v is a vacancy.", "notes": ["In the search this charge was never the lowest, at any Fermi level in the gap, so it would be seen only out of equilibrium, as after light or irradiation."], "structure_in_HSE06": {"in_words": "One Mg lies on a 4-fold site of Si, with 3 N at 1.93 to 1.94 Å. A 3-fold site of N is empty, 1.65 Å from the Mg.", "atoms_as_element_x_y_z_spin": ["Mg -0.63 0.53 0.00 0.12", "N -0.69 1.57 -1.63 0.00", "N -0.69 1.57 1.63 0.00", "N -2.18 -0.64 0.00 0.02", "Si 0.41 -2.49 0.00 0.26", "Si 2.47 0.24 0.00 0.25"]}, "spin_on_all_atoms_by_element": {"HSE06": {"Mg": 0.12, "N": 0.34, "Si": 0.54}, "DD-PBE0": {"Mg": 0.12, "N": 0.34, "Si": 0.54}, "r²SCAN": {"Mg": 0.11, "N": 0.35, "Si": 0.54}, "PBEsol": {"Mg": 0.11, "N": 0.38, "Si": 0.51}}, "isotopes": {"²⁵Mg": {"I": "5/2", "γ/2π_MHz/T": -2.608, "Q_barn": 0.199, "natural_abundance_percent": 10.0, "tests_on_radicals": {"with s-like spin": {"all_electron_a_in_HSE06_MHz": -177, "VASP's_error_percent": {"HSE06": 0, "r²SCAN": -6, "PBEsol": 0}}, "VASP's_error_in_b_in_HSE06_percent": 1}}, "²⁹Si": {"I": "1/2", "γ/2π_MHz/T": -8.465, "natural_abundance_percent": 4.6832, "tests_on_radicals": {"with s-like spin": {"all_electron_a_in_HSE06_MHz": -416, "VASP's_error_percent": {"HSE06": 1, "r²SCAN": -5, "PBEsol": 2}}, "with pure p spin": {"all_electron_a_in_HSE06_MHz": -145, "VASP's_error_percent": {"HSE06": 3, "r²SCAN": -15, "PBEsol": 8}}, "VASP's_error_in_b_in_HSE06_percent": -1}}, "¹⁴N": {"I": "1", "γ/2π_MHz/T": 3.078, "Q_barn": 0.02044, "natural_abundance_percent": 99.632, "tests_on_radicals": {"with s-like spin": {"all_electron_a_in_HSE06_MHz": 127, "VASP's_error_percent": {"HSE06": 2, "r²SCAN": 13, "PBEsol": 5}}, "with pure p spin": {"all_electron_a_in_HSE06_MHz": 26.2, "VASP's_error_percent": {"HSE06": 6, "r²SCAN": 67, "PBEsol": 22}}, "VASP's_error_in_b_in_HSE06_percent": 3}}}, "about_the_shells": "No symmetry was imposed on the runs. The approximate point group has those of the crystal's operations that keep the nearby atoms within 0.07 Å (0.2 Å in a flexible network, if its bonds match), and the main spins and their couplings within 15%, in HSE06 or on a mesh if one was run. Spins and tensors are averaged over it, since the supercell and its k-point often have less symmetry than the defect. Where they split like nuclei by more than that, the group found is too low. A shell is the nuclei of one element that lie about as far from the defect's middle and whose principal values match within about 5% of the largest, by symmetry or by chance. Its values are their mean, and its place, neighbours and axis are those of one of them. Only the defect's own atoms, those with the most spin and the most strongly coupled are given, and none that lies nearly as close to the defect's image in the next cell. The values are for one frozen structure, whose spin can be gathered on fewer atoms than ESR finds. A real centre that hops or tunnels between like distortions shows their average, and one on another of the host's sites may differ.", "approximate_point_group": "Cs", "shells": [{"nucleus": "²⁵Mg", "count": 1, "role": "the defect's own", "place_Å": "-0.63 0.53 0.00", "from_the_nearest_atom_with_the_most_spin_Å": 3.2, "neighbours": "3 N at 1.93 to 1.94 Å", "spin_on_each_atom": {"HSE06": 0.12, "DD-PBE0": 0.12, "r²SCAN": 0.113, "PBEsol": 0.109}, "spin_in_its_sphere_in_HSE06": {"s": 0.004, "p": 0.008, "d": 0.002}, "isotropic_a_MHz": {"HSE06": -9.19, "DD-PBE0": -9.16, "r²SCAN": -8.16, "PBEsol": -9.52}, "axial_b_MHz": {"HSE06": -1.57, "DD-PBE0": -1.57, "r²SCAN": -1.55, "PBEsol": -1.4}, "principal_values_in_HSE06_MHz": [-12.3, -7.67, -7.58], "axis_of_b_in_HSE06": "0.80 -0.60 0.00", "quadrupole_coupling_eQVzz/h_MHz": {"HSE06": 23.0, "DD-PBE0": 22.8, "r²SCAN": 22.8, "PBEsol": 21.6}, "η_in_HSE06": 0.22}, {"nucleus": "²⁹Si", "count": 1, "role": "the one with the most spin in HSE06", "place_Å": "0.41 -2.49 0.00", "neighbours": "3 N at 1.69 Å", "spin_on_each_atom": {"HSE06": 0.264, "DD-PBE0": 0.263, "r²SCAN": 0.26, "PBEsol": 0.243}, "spin_in_its_sphere_in_HSE06": {"s": 0.017, "p": 0.053, "d": 0.015}, "isotropic_a_MHz": {"HSE06": -145, "DD-PBE0": -144, "r²SCAN": -169, "PBEsol": -155}, "axial_b_MHz": {"HSE06": -20.3, "DD-PBE0": -20.2, "r²SCAN": -20.6, "PBEsol": -18.9}, "principal_values_in_HSE06_MHz": [-185, -125, -124], "axis_of_b_in_HSE06": "0.13 0.99 0.00"}, {"nucleus": "²⁹Si", "count": 1, "place_Å": "2.47 0.24 0.00", "from_the_nearest_atom_with_the_most_spin_Å": 3.42, "neighbours": "3 N at 1.69 Å", "spin_on_each_atom": {"HSE06": 0.245, "DD-PBE0": 0.244, "r²SCAN": 0.245, "PBEsol": 0.23}, "spin_in_its_sphere_in_HSE06": {"s": 0.015, "p": 0.048, "d": 0.015}, "isotropic_a_MHz": {"HSE06": -127, "DD-PBE0": -125, "r²SCAN": -150, "PBEsol": -139}, "axial_b_MHz": {"HSE06": -18.5, "DD-PBE0": -18.5, "r²SCAN": -19.1, "PBEsol": -17.7}, "principal_values_in_HSE06_MHz": [-164, -108, -108], "axis_of_b_in_HSE06": "0.91 0.42 0.00"}, {"nucleus": "¹⁴N", "count": 1, "place_Å": "2.03 -2.97 0.00", "from_the_nearest_atom_with_the_most_spin_Å": 1.69, "neighbours": "3 Si at 1.69 to 1.75 Å", "spin_on_each_atom": {"HSE06": 0.065, "DD-PBE0": 0.066, "r²SCAN": 0.066, "PBEsol": 0.066}, "spin_in_its_sphere_in_HSE06": {"s": 0.007, "p": 0.042}, "isotropic_a_MHz": {"HSE06": 18.1, "DD-PBE0": 18.1, "r²SCAN": 19.5, "PBEsol": 16.2}, "core's_part_of_a_in_HSE06_MHz": -2.95, "axial_b_MHz": {"HSE06": 3.31, "DD-PBE0": 3.32, "r²SCAN": 3.47, "PBEsol": 3.17}, "principal_values_in_HSE06_MHz": [24.7, 14.9, 14.7], "axis_of_b_in_HSE06": "-0.27 0.96 0.00", "quadrupole_coupling_eQVzz/h_MHz": {"HSE06": -2.03, "DD-PBE0": -2.03, "r²SCAN": -1.95, "PBEsol": -1.87}, "η_in_HSE06": 0.14}, {"nucleus": "¹⁴N", "count": 1, "place_Å": "2.02 1.86 0.00", "from_the_nearest_atom_with_the_most_spin_Å": 4.64, "neighbours": "3 Si at 1.69 to 1.77 Å", "spin_on_each_atom": {"HSE06": 0.048, "DD-PBE0": 0.048, "r²SCAN": 0.048, "PBEsol": 0.05}, "spin_in_its_sphere_in_HSE06": {"s": 0.005, "p": 0.032}, "isotropic_a_MHz": {"HSE06": 14.8, "DD-PBE0": 14.7, "r²SCAN": 16.3, "PBEsol": 14.0}, "core's_part_of_a_in_HSE06_MHz": -2.22, "axial_b_MHz": {"HSE06": 2.5, "DD-PBE0": 2.52, "r²SCAN": 2.6, "PBEsol": 2.45}, "principal_values_in_HSE06_MHz": [19.8, 12.4, 12.2], "axis_of_b_in_HSE06": "0.66 0.75 0.00", "quadrupole_coupling_eQVzz/h_MHz": {"HSE06": -2.01, "DD-PBE0": -2.01, "r²SCAN": -1.92, "PBEsol": -1.85}, "η_in_HSE06": 0.3}, {"nucleus": "¹⁴N", "count": 2, "place_Å": "3.09 -0.31 1.47", "from_the_nearest_atom_with_the_most_spin_Å": 3.76, "neighbours": "3 Si at 1.69 to 1.76 Å", "spin_on_each_atom": {"HSE06": 0.032, "DD-PBE0": 0.032, "r²SCAN": 0.032, "PBEsol": 0.032}, "spin_in_its_sphere_in_HSE06": {"s": 0.002, "p": 0.019}, "isotropic_a_MHz": {"HSE06": 5.93, "DD-PBE0": 5.91, "r²SCAN": 6.91, "PBEsol": 4.75}, "core's_part_of_a_in_HSE06_MHz": -1.45, "axial_b_MHz": {"HSE06": 1.69, "DD-PBE0": 1.7, "r²SCAN": 1.78, "PBEsol": 1.63}, "principal_values_in_HSE06_MHz": [9.32, 4.28, 4.2], "axis_of_b_in_HSE06": "0.80 0.28 0.52", "quadrupole_coupling_eQVzz/h_MHz": {"HSE06": -2.22, "DD-PBE0": -2.23, "r²SCAN": -2.14, "PBEsol": -2.06}, "η_in_HSE06": 0.23}, {"nucleus": "¹⁴N", "count": 2, "place_Å": "-0.38 -2.80 1.46", "from_the_nearest_atom_with_the_most_spin_Å": 1.69, "neighbours": "3 Si at 1.69 to 1.76 Å", "spin_on_each_atom": {"HSE06": 0.028, "DD-PBE0": 0.028, "r²SCAN": 0.027, "PBEsol": 0.028}, "spin_in_its_sphere_in_HSE06": {"s": 0.002, "p": 0.018}, "isotropic_a_MHz": {"HSE06": 5.35, "DD-PBE0": 5.32, "r²SCAN": 6.16, "PBEsol": 4.18}, "core's_part_of_a_in_HSE06_MHz": -1.33, "axial_b_MHz": {"HSE06": 1.56, "DD-PBE0": 1.57, "r²SCAN": 1.6, "PBEsol": 1.49}, "principal_values_in_HSE06_MHz": [8.48, 3.82, 3.76], "axis_of_b_in_HSE06": "0.20 0.82 -0.54", "quadrupole_coupling_eQVzz/h_MHz": {"HSE06": -2.31, "DD-PBE0": -2.31, "r²SCAN": -2.22, "PBEsol": -2.14}, "η_in_HSE06": 0.25}, {"nucleus": "²⁹Si", "count": 2, "place_Å": "4.69 -1.04 1.46", "from_the_nearest_atom_with_the_most_spin_Å": 4.75, "neighbours": "4 N at 1.72 to 1.76 Å", "spin_on_each_atom": {"HSE06": 0.003, "DD-PBE0": 0.003, "r²SCAN": 0.003, "PBEsol": 0.004}, "spin_in_its_sphere_in_HSE06": {"s": 0.001, "p": 0.001, "d": 0.001}, "isotropic_a_MHz": {"HSE06": -6.72, "DD-PBE0": -6.71, "r²SCAN": -7.09, "PBEsol": -8.02}, "axial_b_MHz": {"HSE06": -0.44, "DD-PBE0": -0.44, "r²SCAN": -0.45, "PBEsol": -0.39}, "principal_values_in_HSE06_MHz": [-7.6, -6.34, -6.21], "axis_of_b_in_HSE06": "0.85 -0.51 -0.12"}], "agreement_between_methods": {"about": "Each is against HSE06. The overlap is 1 − Σ|s − s′|/Σ(|s| + |s′|) over all atoms, and is 1 where their spins are the same. The counts and the mean are over the shells above that have a principal value of 5 MHz or more in HSE06, and the mean is of the changes' sizes, in the principal value whose axis lies nearest to that of HSE06's largest. DD-PBE0 has nearly HSE06's share of exact exchange in this host, so their agreement is little test.", "DD-PBE0": {"overlap_of_the_atoms'_spins": 1.0, "shells_with_the_same_sign_of_a": "8 of 8", "same_strongest_shell": true, "mean_change_in_the_largest_principal_value_percent": 0}, "r²SCAN": {"overlap_of_the_atoms'_spins": 0.99, "shells_with_the_same_sign_of_a": "8 of 8", "same_strongest_shell": true, "mean_change_in_the_largest_principal_value_percent": 10}, "PBEsol": {"overlap_of_the_atoms'_spins": 0.95, "shells_with_the_same_sign_of_a": "8 of 8", "same_strongest_shell": true, "mean_change_in_the_largest_principal_value_percent": 9}}, "host_crystal": {"space_group": "P6_3/m", "primitive_cell_Å": ["0.0000 0.0000 -2.9061", "3.8027 -6.5865 0.0000", "-7.6055 0.0000 0.0000"], "supercell_matrix": [[0, 2, 1], [0, 1, -1], [-4, -1, 0]], "nearest_image_Å": 13.2}, "run_times": ["a rough start in PBEsol or PBEsol+U, an HSE06 relaxation, and the couplings in HSE06 and then in the three other methods, in VASP (167 atoms): 2,827 s on 16 vCPUs (Intel Xeon)."]}